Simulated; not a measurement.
{"formula": "BaMn2As2", "space_group": "I4/mmm", "property": "the band gap in LAK, TASK, mTASK or HLE17, semilocal stand-ins for a hybrid", "method": {"name": "a meta-GGA made for gaps, starting from the crystal as relaxed in r²SCAN", "program": "VASP 6.6.1", "settings": {"functional": "mTASK"}, "run_in": "mTASK", "in_general": "Each meta-GGA is self-consistent on the ground state's structure and magnetic order, without spin–orbit coupling. Against measured gaps, our mean signed errors for s–p semiconductors and for insulators over 4.5 eV were: TASK +0.1 and −0.5 eV, mTASK +0.4 and +0.5, LAK −0.2 and −2.4, HLE17 −0.3 and −1.7, and r²SCAN −0.6 and −2.5. All were low for oxides with empty d shells, and TASK averaged −0.7 in oxides and fluorides. VASP gives the levels, and our own scripts find the band edges. Any check in GPAW calls Libxc through a wrapper of our own for LAK and HLE17, and makes some of its PAW files afresh."}, "values": {"band_gap_in_mTASK_in_eV": 1.19, "excess_of_the_least_direct_gap_over_the_band_gap_in_mTASK_in_eV": 0.33}, "structure": {"cell": {"a": 4.162, "c": 13.491}, "sites": [["Ba", "2a", 0, 0, 0], ["Mn", "4d", 0, 0.5, 0.25], ["As", "4e", 0, 0, 0.3593]], "relaxed_in": "r²SCAN", "starting_structure": "a calculated one from the Materials Project"}, "notes_on_the_results": {"notes": ["Band gap in mTASK, by VASP, on the structure and in the magnetic order that r²SCAN gave: 1.19 eV, indirect, from a point near k = (0.03, 0.02, 0) to the zone-boundary point k = (0, 0, 1). The least direct gap is 1.52 eV, at the zone-boundary point k = (0, 0, 1). Here k is in the reciprocal axes of the conventional cell.", "Band gap in r²SCAN itself, by our DFT code in the ground state: 0.59 eV, indirect, from Γ to a point near k = (0, 0, 0.65).", "Moments within atomic spheres in mTASK: Mn 4.26 μB (r²SCAN has 3.94)."]}, "run_times": {"this_calculation": ["VASP, mTASK ground state and band-edge search, including its r²SCAN start (5 atoms, 147 k-points, spin-polarised): 5.4 min on 16 vCPUs (AMD EPYC)."]}}